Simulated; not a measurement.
{"material": "amorphous SiO₂/largely crystalline HfO₂ with an oxide layer of 75% B and 25% Sn", "family": "dipole layers between amorphous silica and largely crystalline hafnia", "design": {"dopant": "Sn", "codopant": "B", "share": 75}, "added_cations_1e14_per_cm2": {"B": 5.44, "Sn": 1.81}, "method": "Learned potentials made this structure. NEP89 quenched the two films, and PET-MAD relaxed them, and then, with every mass set to 25 u, melted the middle of the stack at 5000 K, held it at 3200 K for 4.5 ps, cooled it to 1400 K in 9 ps and then to 100 K, and relaxed it. r²SCAN at 500 eV (PAW, Γ point, dipole correction) then relaxed it for up to 12 steps, towards 0.12 eV/Å. Atoms tagged 0 stayed where the potentials put them, and those tagged 2 moved as one body. The undoped stacks' and crystalline oxides' values were calculated beforehand in the DFT code, with the same PAW files. A threshold shift is the vacuum step of a blank, which is the same stack with a layer of HfO₂, less this stack's.", "check_against_measurements": "This method missed its check: for six elements, differences between mean shifts were 0.32 V off, where 0.25 was allowed and predicting no change gives 0.44. That supports a large change's direction, and not its size. The other quantities are unchecked. No measured shift was compared for B. No measured shift was compared for Sn.", "limits": "There is no silicon channel, gate metal or fixed charge, and the layer was put at the interface by hand. The potentials have no explicit long-range electrostatics. PET-MAD's energies favour large dipoles more than r²SCAN's do, so it probably exaggerates differences between layers. The slab's free faces can set its gap. The melt's height is fixed by an assumed volume for each oxide, which the added thickness mostly repeats.", "note": "This is one small glass. Its step scatters from glass to glass by 0.6 to 1.2 V, depending on the layer, so only the mean of many is a prediction. A state's shares are as the DFT code divides it among the atoms, and another division would give other shares.", "zero_of_the_shifts": "The blank only adds HfO₂ to HfO₂, which should shift nothing, yet its vacuum step lies 0.26 ± 0.05 V from that of the stack with no layer, for an unknown cause. So the zero of these shifts is unsure by about that much, and those from the blank were mostly more negative than the measured ones. This layer's mean shift is negative from the blank and positive from the stack with no layer, so the calculation doesn't show which way it moves a threshold.", "threshold_shift_of_all_cells_V": {"mean": -0.013, "standard_error": 0.08, "cells": 111, "mean_from_the_stack_with_no_layer": 0.24}, "r2SCAN": {"vacuum_step_hafnia_less_silica_eV": -1.748, "slab_gap_eV": 3.055, "highest_filled_state_shares": {"O": 0.95, "Si": 0.01, "Hf": 0.01, "B": 0.02, "Sn": 0.01}, "lowest_empty_state_shares": {"O": 0.54, "Si": 0.02, "Hf": 0.02, "B": 0.03, "Sn": 0.39}, "threshold_shift_V": 0.366, "largest_force_left_eV_per_angstrom": 0.388, "dopants": {"B": {"effective_coordination_number": 3.09, "oxygen_bond_angstrom": 1.391, "share_of_its_oxygens_on_Si": 0.06, "share_of_its_oxygens_on_Hf": 0.83}, "Sn": {"effective_coordination_number": 3.99, "oxygen_bond_angstrom": 1.956, "share_of_its_oxygens_on_Si": 0.5, "share_of_its_oxygens_on_Hf": 0.38}}, "Si_O_Si_bridges": 45, "oxygens_on_one_Si": 6, "O_O_bonds": 0}, "structure_from_the_learned_potentials": {"cell_angstrom": [10.5, 10.5, 29.0], "elements": "O O O O O O O O Si O Si O O O Si O Si O O Si O Si O O Si Si Si O O O Si O O O Si O Si O O O Si O O O O O O O O Si Si Si Si O Si O O O O Si O O Si O Si O Si O O O Si Si Hf O O Hf Hf O O O O Hf O O O O O Hf O Hf O O O O Hf O O Hf O Hf O Hf O O O O O O Hf O O O O Hf Hf Hf O Hf O O Hf O O O Hf O Hf O O O Hf Hf O O Hf O Hf O O O Hf O Hf O O O O B O O O O B B O O O O B B Sn Sn B O O", "tags": "001010101101101100101000000111100101010101101000101000101111001110101011212122221212212111121121211212122211222212112122112122122122112111121211111111111111111111111", "positions_angstrom": [[5.346, 7.885, 5.634], [6.791, 5.822, 6.035], [7.072, 10.114, 10.806], [0.037, 2.566, 6.85], [7.853, 7.934, 12.287], [3.437, 4.273, 8.269], [8.911, 5.467, 12.618], [1.665, 0.792, 5.882], [4.096, 7.735, 11.283], [6.82, 1.99, 10.115], [1.586, 2.216, 6.644], [7.113, 5.065, 9.906], [0.462, 9.245, 10.974], [2.336, 8.826, 7.381], [7.678, 0.67, 9.712], [1.986, 3.474, 10.264], [7.77, 0.373, 6.483], [4.191, 5.452, 6.011], [7.672, 6.494, 14.681], [1.474, 7.513, 7.857], [5.26, 3.849, 11.233], [8.383, 5.905, 6.304], [7.542, 0.557, 8.079], [5.347, 9.317, 7.831], [9.937, 8.491, 6.094], [5.214, 8.133, 8.946], [2.143, 9.734, 6.02], [0.379, 3.917, 12.176], [5.283, 8.485, 12.109], [3.98, 8.544, 9.86], [10.282, 0.209, 11.25], [5.153, 6.782, 8.03], [8.458, 3.424, 8.17], [2.502, 2.545, 12.803], [2.932, 2.97, 9.084], [5.167, 1.589, 12.243], [5.375, 6.476, 6.433], [9.243, 1.983, 14.607], [8.534, 5.994, 7.93], [4.595, 6.254, 10.783], [9.028, 3.075, 6.672], [6.431, 5.79, 12.44], [9.732, 4.894, 10.071], [8.937, 9.77, 6.184], [0.405, 6.636, 11.647], [9.098, 7.178, 5.558], [3.725, 9.862, 5.579], [1.899, 6.135, 7.077], [9.261, 0.616, 10.036], [8.52, 4.809, 9.04], [6.733, 8.639, 11.344], [2.922, 4.879, 6.838], [5.168, 9.394, 6.202], [10.449, 7.977, 7.549], [9.463, 0.421, 14.289], [0.84, 8.941, 5.315], [6.534, 7.898, 9.882], [0.878, 1.373, 11.218], [9.532, 0.235, 12.668], [1.448, 2.817, 11.663], [6.382, 10.398, 5.769], [2.355, 1.893, 8.031], [1.238, 7.821, 10.969], [4.186, 2.119, 9.715], [5.913, 5.296, 11.006], [8.192, 1.866, 5.975], [5.38, 2.292, 10.8], [2.261, 3.598, 6.047], [1.573, 7.331, 9.449], [8.988, 4.465, 5.82], [10.133, 5.226, 11.624], [7.74, 6.475, 13.085], [3.972, 2.378, 23.259], [4.99, 5.621, 18.652], [2.684, 4.131, 23.629], [5.58, 7.677, 18.242], [1.307, 4.13, 22.16], [0.185, 9.38, 21.863], [7.965, 5.873, 21.669], [7.959, 9.375, 21.668], [1.583, 4.064, 20.065], [3.969, 9.378, 23.26], [4.21, 3.984, 19.934], [5.438, 5.879, 21.862], [5.123, 7.628, 23.681], [6.607, 4.351, 19.979], [2.711, 9.378, 21.677], [7.268, 5.055, 16.127], [1.888, 5.629, 18.091], [0.394, 4.076, 18.414], [4.009, 7.644, 17.013], [7.929, 7.627, 23.621], [7.041, 3.391, 17.642], [4.364, 2.28, 15.362], [1.306, 7.631, 22.161], [9.425, 7.708, 19.697], [2.678, 0.628, 23.631], [3.152, 9.362, 19.651], [4.134, 7.596, 19.773], [3.975, 5.878, 23.257], [6.608, 0.634, 19.899], [6.558, 4.13, 22.154], [1.587, 0.722, 20.07], [10.37, 7.631, 23.684], [5.125, 4.129, 23.682], [2.681, 7.631, 23.633], [5.328, 5.227, 15.755], [9.194, 4.072, 19.623], [9.218, 9.378, 23.252], [2.715, 5.882, 21.676], [0.187, 2.38, 21.863], [5.434, 9.38, 21.864], [1.649, 7.539, 19.981], [9.22, 2.379, 23.253], [5.889, 1.976, 16.53], [0.456, 0.627, 18.378], [5.121, 0.629, 23.684], [3.096, 2.272, 19.584], [7.928, 0.631, 23.617], [10.368, 0.629, 23.681], [0.661, 7.566, 18.204], [9.872, 9.314, 17.776], [7.931, 4.132, 23.63], [6.869, 7.666, 19.968], [6.551, 0.63, 22.152], [7.961, 2.387, 21.669], [8.288, 9.333, 19.411], [0.19, 5.881, 21.868], [10.372, 4.128, 23.683], [9.335, 0.558, 19.661], [1.304, 0.63, 22.159], [9.219, 5.877, 23.255], [9.041, 4.113, 15.684], [7.259, 6.31, 17.741], [6.554, 7.63, 22.151], [4.141, 0.621, 20.262], [3.078, 5.837, 19.614], [3.237, 6.317, 15.209], [1.823, 9.535, 18.213], [2.713, 2.376, 21.677], [8.328, 5.983, 19.448], [5.435, 2.38, 21.864], [8.092, 2.328, 19.051], [9.92, 5.888, 18.051], [8.331, 9.895, 14.879], [7.098, 3.001, 15.079], [7.618, 0.867, 17.492], [5.247, 0.53, 19.28], [7.191, 9.018, 17.633], [5.962, 0.009, 16.14], [9.823, 2.346, 17.937], [1.797, 2.339, 18.064], [4.26, 5.439, 14.932], [8.502, 3.005, 15.119], [0.278, 10.311, 15.057], [1.672, 7.61, 16.433], [4.126, 4.772, 13.745], [4.885, 1.689, 18.388], [5.374, 4.596, 19.456], [2.979, 7.199, 16.224], [4.274, 2.838, 13.522], [9.737, 8.618, 15.654], [6.958, 10.243, 16.994], [2.61, 7.859, 11.864], [4.97, 9.705, 18.694]]}, "structure_after_r2SCAN": {"cell_angstrom": [10.5, 10.5, 29.0], "elements": "O O O O O O O O Si O Si O O O Si O Si O O Si O Si O O Si Si Si O O O Si O O O Si O Si O O O Si O O O O O O O O Si Si Si Si O Si O O O O Si O O Si O Si O Si O O O Si Si Hf O O Hf Hf O O O O Hf O O O O O Hf O Hf O O O O Hf O O Hf O Hf O Hf O O O O O O Hf O O O O Hf Hf Hf O Hf O O Hf O O O Hf O Hf O O O Hf Hf O O Hf O Hf O O O Hf O Hf O O O O B O O O O B B O O O O B B Sn Sn B O O", "tags": "001010101101101100101000000111100101010101101000101000101111001110101011212122221212212111121121211212122211222212112122112122122122112111121211111111111111111111111", "positions_angstrom": [[5.346, 7.885, 5.634], [6.791, 5.822, 6.035], [7.13, 10.096, 10.828], [0.037, 2.566, 6.85], [7.867, 7.893, 12.28], [3.437, 4.273, 8.269], [8.964, 5.453, 12.616], [1.665, 0.792, 5.882], [4.119, 7.725, 11.293], [6.855, 1.964, 10.13], [1.586, 2.216, 6.644], [7.123, 5.058, 9.914], [0.456, 9.155, 11.013], [2.336, 8.826, 7.381], [7.7, 0.643, 9.698], [2.057, 3.511, 10.309], [7.77, 0.373, 6.483], [4.191, 5.452, 6.011], [7.661, 6.382, 14.661], [1.474, 7.513, 7.857], [5.27, 3.814, 11.225], [8.383, 5.905, 6.304], [7.542, 0.557, 8.079], [5.347, 9.317, 7.831], [9.937, 8.491, 6.094], [5.214, 8.133, 8.946], [2.143, 9.734, 6.02], [0.3, 3.752, 12.118], [5.312, 8.471, 12.119], [3.992, 8.537, 9.881], [10.382, 0.179, 11.095], [5.153, 6.782, 8.03], [8.458, 3.424, 8.17], [2.394, 2.39, 12.815], [2.932, 2.97, 9.084], [5.139, 1.525, 12.188], [5.375, 6.476, 6.433], [9.02, 1.762, 14.696], [8.534, 5.994, 7.93], [4.606, 6.237, 10.815], [9.028, 3.075, 6.672], [6.455, 5.731, 12.443], [9.746, 4.892, 10.055], [8.937, 9.77, 6.184], [0.532, 6.5, 11.66], [9.098, 7.178, 5.558], [3.725, 9.862, 5.579], [1.899, 6.135, 7.077], [9.3, 0.542, 9.948], [8.52, 4.809, 9.04], [6.757, 8.62, 11.338], [2.922, 4.879, 6.838], [5.168, 9.394, 6.202], [10.449, 7.977, 7.549], [9.742, 0.457, 14.13], [0.84, 8.941, 5.315], [6.538, 7.899, 9.879], [1.021, 1.296, 10.955], [9.71, 0.455, 12.536], [1.442, 2.726, 11.592], [6.382, 10.398, 5.769], [2.355, 1.893, 8.031], [1.277, 7.745, 10.974], [4.204, 2.108, 9.677], [5.918, 5.262, 11.002], [8.192, 1.866, 5.975], [5.393, 2.269, 10.76], [2.261, 3.598, 6.047], [1.595, 7.31, 9.449], [8.988, 4.465, 5.82], [10.162, 5.144, 11.607], [7.764, 6.434, 13.058], [3.792, 2.295, 23.16], [4.769, 5.521, 18.515], [2.504, 4.048, 23.53], [5.398, 7.536, 18.118], [1.127, 4.047, 22.06], [0.005, 9.297, 21.764], [7.785, 5.79, 21.569], [7.779, 9.292, 21.569], [1.406, 4.025, 19.926], [3.789, 9.295, 23.161], [4.045, 3.886, 19.825], [5.258, 5.796, 21.762], [4.943, 7.545, 23.581], [6.428, 4.331, 19.87], [2.531, 9.295, 21.577], [7.156, 4.985, 16.007], [1.672, 5.673, 17.966], [0.192, 3.975, 18.297], [3.756, 7.592, 16.884], [7.749, 7.544, 23.522], [6.91, 3.148, 17.618], [4.306, 2.113, 15.289], [1.126, 7.548, 22.062], [9.211, 7.732, 19.464], [2.498, 0.545, 23.532], [3.004, 9.272, 19.554], [3.938, 7.489, 19.646], [3.795, 5.795, 23.158], [6.447, 0.519, 19.834], [6.378, 4.047, 22.055], [1.47, 0.606, 19.972], [10.19, 7.548, 23.585], [4.945, 4.046, 23.582], [2.501, 7.548, 23.533], [5.204, 5.203, 15.662], [9.021, 3.985, 19.532], [9.038, 9.295, 23.153], [2.535, 5.799, 21.576], [0.007, 2.297, 21.764], [5.254, 9.297, 21.765], [1.448, 7.484, 19.906], [9.04, 2.296, 23.154], [5.821, 1.781, 16.447], [0.344, 0.554, 18.337], [4.941, 0.546, 23.584], [2.966, 2.171, 19.499], [7.748, 0.548, 23.518], [10.188, 0.546, 23.582], [0.39, 7.428, 18.232], [9.925, 9.224, 17.398], [7.751, 4.048, 23.531], [6.666, 7.564, 19.862], [6.371, 0.547, 22.052], [7.781, 2.304, 21.57], [7.951, 9.342, 19.356], [0.01, 5.798, 21.769], [10.192, 4.045, 23.584], [9.242, 0.364, 19.591], [1.124, 0.547, 22.06], [9.039, 5.794, 23.156], [8.961, 3.953, 15.744], [7.059, 6.137, 17.68], [6.374, 7.547, 22.052], [3.998, 0.517, 20.163], [2.88, 5.739, 19.518], [3.049, 6.166, 15.097], [1.749, 9.465, 18.036], [2.533, 2.293, 21.578], [8.115, 5.901, 19.373], [5.255, 2.297, 21.764], [7.962, 2.217, 19.043], [9.703, 5.791, 17.98], [9.151, 9.486, 14.636], [6.983, 2.953, 15.052], [7.557, 0.565, 17.577], [5.085, 0.412, 19.174], [7.043, 8.779, 17.503], [6.128, -0.132, 15.874], [9.667, 2.22, 17.904], [1.644, 2.249, 17.994], [4.138, 5.319, 14.829], [8.387, 2.88, 15.149], [0.758, 10.815, 14.856], [1.388, 7.534, 16.139], [4.016, 4.632, 13.665], [4.738, 1.529, 18.257], [5.19, 4.523, 19.342], [2.837, 7.085, 16.058], [4.192, 2.705, 13.456], [10.798, 9.067, 15.612], [6.931, 10.026, 16.897], [2.635, 7.856, 11.892], [4.846, 9.58, 18.59]]}, "run_times": ["melt and quench of 2 cells with the learned potential PET-MAD, 64 runs (165 atoms): 3,891 to 7,274 s each on 4 vCPUs (AMD EPYC).", "r²SCAN relaxation, 127 runs (165 atoms): 132 to 909 s each on 16 vCPUs (AMD EPYC, Intel Xeon).", "HSE06 single point, 4 runs (165 atoms): 714 to 772 s each on 16 vCPUs (Intel Xeon)."]}